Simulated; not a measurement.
{"series": "Loss of NMe2 from Hf(NMe2)ₙ(OiPr)₄₋ₙ as a radical, in the gas", "what_changes": "the number of NMe2 ligands, n", "about": "These values are gathered from the members' own records, and the series may have further members that aren't given here. A pair of members is compared in the methods that have both. The methods disagree on it if two put it in opposite orders, each by more than any stated margin, and it's otherwise too close to tell if one is within that margin. Signs are counted likewise. A percentage is null where the mean size is within the margin. Agreement between methods doesn't show that they're right.", "quantities": [{"quantity": "the reaction's enthalpy at 298 K, in kJ/mol", "methods_and_checks": ["Single points, in Gaussian bases, on PBE0-D3(BJ) structures, with shared vibrational and spin–orbit terms. CCSD(T) is in a triple-zeta basis, with MP2's correction to quadruple zeta. A member may never have been made. The check that follows covers only the members that are marked as within it. On 30 measured transition metals' bond enthalpies (nearly all to F, Cl or methyl, and none of them to Zr or Hf), ωB97M-V is off by a mean of 18 kJ/mol (4.8%), and passes the marks that were set beforehand."], "members": [{"member": "Hf(NMe2)(OiPr)3", "ωB97M-V": 379.7, "PBE0-D3(BJ)": 363.4, "r²SCAN-D4": 352.2, "ωB97M(2)": 381.4}, {"member": "Hf(NMe2)2(OiPr)2", "ωB97M-V": 380.9, "PBE0-D3(BJ)": 362.7, "r²SCAN-D4": 351.9, "ωB97M(2)": 383.0, "CCSD(T)": 383.9}, {"member": "Hf(NMe2)3(OiPr)", "ωB97M-V": 391.0, "PBE0-D3(BJ)": 371.8, "r²SCAN-D4": 362.5, "ωB97M(2)": 394.8, "CCSD(T)": 393.9}, {"member": "Hf(NMe2)4", "ωB97M-V": 394.5, "PBE0-D3(BJ)": 374.2, "r²SCAN-D4": 362.5, "ωB97M(2)": 398.0, "CCSD(T)": 396.3}], "agreement": {"margin": 4.0, "all methods": {"on_each_member's_sign": {"agree": 4, "disagree": 0}, "on_each_pair's_order": {"agree": 4, "disagree": 0, "too_close_to_tell": 2}}, "PBE0-D3(BJ) against ωB97M-V": {"on_each_member's_sign": {"agree": 4, "disagree": 0}, "on_each_pair's_order": {"agree": 4, "disagree": 0, "too_close_to_tell": 2}, "mean_difference": -18.5, "mean_absolute_difference_as_percent_of_the_mean_size": 4.8, "mean_absolute_difference_in_changes_between_members_as_percent_of_their_mean_size": 23.9}, "r²SCAN-D4 against ωB97M-V": {"on_each_member's_sign": {"agree": 4, "disagree": 0}, "on_each_pair's_order": {"agree": 4, "disagree": 0, "too_close_to_tell": 2}, "mean_difference": -29.2, "mean_absolute_difference_as_percent_of_the_mean_size": 7.6, "mean_absolute_difference_in_changes_between_members_as_percent_of_their_mean_size": 25.7}, "ωB97M(2) against ωB97M-V": {"on_each_member's_sign": {"agree": 4, "disagree": 0}, "on_each_pair's_order": {"agree": 4, "disagree": 0, "too_close_to_tell": 2}, "mean_difference": 2.78, "mean_absolute_difference_as_percent_of_the_mean_size": 0.7, "mean_absolute_difference_in_changes_between_members_as_percent_of_their_mean_size": 14.1}, "CCSD(T) against ωB97M-V": {"on_each_member's_sign": {"agree": 3, "disagree": 0}, "on_each_pair's_order": {"agree": 2, "disagree": 0, "too_close_to_tell": 1}, "mean_difference": 2.57, "mean_absolute_difference_as_percent_of_the_mean_size": 0.7, "mean_absolute_difference_in_changes_between_members_as_percent_of_their_mean_size": 8.8}}}, {"quantity": "the length of the bond that breaks, in Å", "methods_and_checks": ["Relaxed in PBE0-D3(BJ), in the DFT code. On 33 measured gas-phase bond lengths, PBE0-D3(BJ) is off by a mean of 0.009 Å (0.5%), and passes the marks that were set beforehand."], "members": [{"member": "Hf(NMe2)(OiPr)3", "PBE0-D3(BJ)": 2.031}, {"member": "Hf(NMe2)2(OiPr)2", "PBE0-D3(BJ)": 2.037}, {"member": "Hf(NMe2)3(OiPr)", "PBE0-D3(BJ)": 2.034}, {"member": "Hf(NMe2)4", "PBE0-D3(BJ)": 2.037}]}]}